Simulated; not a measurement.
{"formula": "CsNaZnBr4", "space_group": "P2_1/m", "property": "Bader charges", "method": {"name": "r²SCAN+rVV10, with Bader's analysis of the density", "program": "our DFT code", "known_error": "In our tests on over 100 crystals, our DFT code's and VASP's mean charges of an element differed by 0.01 e in the median, and by about 0.3 e at most, in perchlorates, where our DFT code's match a calculation with all the electrons."}, "notes": ["A Bader charge is not an oxidation state: in a salt it's usually smaller, and in an alloy it also counts how the atoms share the space.", "Our own script averages the atoms' charges, and gives any maximum of the density on a bond between two like atoms of a non-metal or metalloid to those atoms.", "The remaining notes are on the crystal's structure and ground state.", "The gap of a halide in r²SCAN+rVV10 is typically 25 to 35% too narrow, by our tests."], "values": {"mean_charges_e": {"Cs": 0.86, "Na": 0.89, "Zn": 1.0, "Br": -0.69}, "mean_basin_volumes_Å3": {"Cs": 39.0, "Na": 10.4, "Zn": 13.2, "Br": 40.8}}, "structure": {"cell": {"a": 6.749, "b": 7.41, "c": 9.635, "beta": 109.84}, "sites": [["Cs", "2e", 0.249, 0.25, 0.4362], ["Na", "2e", 0.2875, 0.25, 0.9531], ["Zn", "2e", 0.7039, 0.25, 0.822], ["Br", "2e", 0.8745, 0.25, 0.6396], ["Br", "2e", 0.9473, 0.25, 0.0663], ["Br", "4f", 0.4677, -0.0048, 0.7839]], "relaxed_in": "r²SCAN+rVV10", "starting_structure": "a calculated one from the Alexandria database"}, "ground_state": {"method": "r²SCAN+rVV10", "program": "our DFT code", "energy_above_hull_meV_per_atom": 15, "magnetic_order": "none"}, "run_times": {"this_property": ["Our DFT code, r²SCAN+rVV10 single point with Bader charges (14 atoms, 90 k-points): 17 s on 16 vCPUs (Intel Xeon)."]}}